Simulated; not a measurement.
{"formula": "Cu2MgSiSeS3", "space_group": "Cm", "property": "quasiparticle band gap", "method": {"name": "G₀W₀ from r²SCAN with the DFT code's correction for the incomplete basis, without phonons or spin–orbit coupling, but for the values that name the coupling", "program": "The DFT code, with the basis correction from", "known_error": "In our tests on 40 compounds of Cu, G₀W₀ from r²SCAN with the basis correction and the self-energy's diagonal alone missed 26 measured band gaps by 0.3 eV on average (by 14% in the median) and by 0.8 at worst, and was too wide in 6 and too narrow in 20. It lay from 0.19 eV below to 0.78 eV above the 14 measured optical gaps, which excitons can lower, and differed from them by 7% in the median. Spin–orbit coupling was included in those tests."}, "notes": ["For the gap with spin–orbit coupling, each band edge is moved as the coupling moves it in r²SCAN.", "Excitons absorb light below this gap: by some tens of meV in a covalent semiconductor, by up to several tenths of an eV in an oxide, and by 1 to 4 eV where molecular ions or separate groups, such as NO₂⁻ or VO₄³⁻, hold them."], "values": {"band_gap_eV": 2.86, "gap_type": "direct", "valence_top_at": "Γ", "conduction_bottom_at": "Γ", "least_direct_gap_eV": 2.86, "numerical_error_eV": 0.25, "quasiparticle_weight_at_valence_top": 0.72, "quasiparticle_weight_at_conduction_bottom": 0.8, "gap_between_the_same_states_in_r²SCAN_eV": 1.89, "gap_between_the_same_states_with_bare_exchange_eV": 11.2, "band_gap_with_spin_orbit_eV": 2.85, "least_direct_gap_with_spin_orbit_eV": 2.85}, "structure": {"cell": {"a": 7.73, "b": 7.718, "c": 6.441, "beta": 126.28}, "sites": [["Cu", "4b", 0, 0.236, 0], ["Mg", "2a", 0.4921, 0, 0.4727], ["Si", "2a", 0.9837, 0, 0.4826], ["Se", "2a", 0.3494, 0, 0.746], ["S", "2a", 0.8867, 0, 0.7336], ["S", "4b", 0.3639, 0.2769, 0.234]], "relaxed_in": "r²SCAN", "starting_structure": "a calculated one from the Open Quantum Materials Database"}, "ground_state": {"method": "r²SCAN", "program": "dft", "energy_above_hull_meV_per_atom": 15, "band_gap_eV": 1.89, "magnetic_order": "none"}, "notes_on_the_results": {"notes": ["On 32 k-points, with the screening and the empty bands cut off at 100 eV, G₀W₀'s gap is an unconverged 2.36 eV between the final edge states. Extrapolating the mesh, from 16 and 32 points, changes that by +0.04 eV. The DFT code's own correction for the incomplete basis, taken from two further runs on that finer mesh, one without it and one with it and with the program's own choice of bands and screening cutoff, changes it by +0.46 eV. The numerical error is about ±0.25 eV, mostly from the basis. The basis's share of that error isn't measured for this crystal, but is taken as 40% of the correction, and at least 0.25 eV.", "The compact d levels of Cu converge very slowly with the basis in GW, so where they form a band edge, the gap rests on the DFT code's correction for that basis, and may be off by a few tenths of an eV.", "Spin–orbit coupling changes r²SCAN's gap by under 0.02 eV.", "As is usual, this G₀W₀ takes only the self-energy's diagonal, and linearises the quasiparticle equation. The weights Z are from the runs without the basis correction.", "The DFT code gives the quasiparticle levels and their correction for the basis, and our own scripts extrapolate them in k-points and interpolate them onto a denser mesh of k-points."]}, "run_times": {"this_property": ["G₀W₀@r²SCAN quasiparticle energies with their ground state, 2 runs (8 atoms, 395 bands, 100 eV screening cutoff): 21 s (16 k-points) and 42 s (32 k-points) on 4 vCPUs (AMD EPYC).", "r²SCAN single point with band energies (8 atoms, 60 k-points, bands at 11 k-points): 9 s on 4 vCPUs (AMD EPYC).", "G₀W₀@r²SCAN quasiparticle energies without the basis correction, with their ground state (8 atoms, 32 k-points, 395 bands, 100 eV screening cutoff): 37 s on 4 vCPUs (Intel Xeon).", "G₀W₀@r²SCAN quasiparticle energies with the basis correction, with their ground state (8 atoms, 32 k-points, 256 bands, 101 eV screening cutoff): 29 s on 4 vCPUs (Intel Xeon).", "r²SCAN+SOC single point with band energies (8 atoms, 60 k-points, with a search for the band edges over many further k-points): 12 s on 16 vCPUs (AMD EPYC).", "Together these used 12 vCPU-minutes."]}}